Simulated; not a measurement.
{"formula": "Cs3KF4", "space_group": "Cmmm", "property": "Bader charges", "method": {"name": "r²SCAN, with Bader's analysis of the density", "program": "our DFT code", "known_error": "In our tests on over 100 crystals, our DFT code's and VASP's mean charges of an element differed by 0.01 e in the median, and by about 0.3 e at most, in perchlorates, where our DFT code's match a calculation with all the electrons."}, "notes": ["A Bader charge is not an oxidation state: in a salt it's usually smaller, and in an alloy it also counts how the atoms share the space.", "Our own script averages the atoms' charges, and gives any maximum of the density on a bond between two like atoms of a non-metal or metalloid to those atoms.", "The remaining notes are on the crystal's structure and ground state.", "The gap of a halide in r²SCAN is typically 25 to 35% too narrow, by our tests."], "values": {"mean_charges_e": {"Cs": 0.89, "K": 0.89, "F": -0.89}, "mean_basin_volumes_Å3": {"Cs": 35.1, "K": 21.7, "F": 18.4}}, "structure": {"cell": {"a": 8.298, "b": 11.701, "c": 4.138}, "sites": [["Cs", "2a", 0, 0, 0], ["Cs", "4f", 0.25, 0.25, 0.5], ["K", "2b", 0.5, 0, 0], ["F", "4h", 0.2685, 0, 0.5], ["F", "4i", 0, 0.2627, 0]], "relaxed_in": "r²SCAN", "starting_structure": "a calculated one from the Alexandria database"}, "ground_state": {"method": "r²SCAN", "program": "our DFT code", "energy_above_hull_meV_per_atom": 25, "magnetic_order": "none"}, "run_times": {"this_property": ["Our DFT code, r²SCAN single point with Bader charges (8 atoms, 224 k-points): 11 s on 4 vCPUs (Intel Xeon)."]}}